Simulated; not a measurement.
{"formula": "CuTa2O6", "space_group": "P4_2/mnm", "property": "a calculation that gave no result", "of": {"calculation": "a core-hole calculation", "settings": {"element": "Ta", "functional": "hse06"}}, "method": {"name": "a core-hole calculation in HSE06, for the crystal as relaxed in r²SCAN", "program": "dft"}, "notes": ["The remaining notes are on the crystal's structure and ground state.", "A real form can lie above another if it is made at high pressure or temperature. DFT can also misrank two forms, as r²SCAN puts rutile above anatase, and hcp Co above bcc.", "r²SCAN can choose the wrong magnetic order, or give one to a crystal that really has none."], "caution": "The crystal's structure or ground state is in some doubt; see the notes after the results.", "structure": {"cell": {"a": 4.696, "c": 9.267}, "sites": [["Cu", "2a", 0, 0, 0], ["Ta", "4e", 0, 0, 0.3316], ["O", "4f", 0.3054, 0.3054, 0], ["O", "8j", 0.2952, 0.2952, 0.3212]], "relaxed_in": "r²SCAN", "starting_structure": "a calculated one from the Materials Project"}, "ground_state": {"method": "r²SCAN", "program": "dft", "energy_above_hull_meV_per_atom": 43, "magnetic_order": "antiferromagnetic"}, "notes_on_the_results": {"notes": ["The electrons did not reach self-consistency.", "The remaining notes are on the crystal's structure and ground state.", "Another structure of this formula, one from OQMD in space group Pmmm, lies 41 meV per atom below the crystal.", "Without a U, the gap in r²SCAN of a compound with moments on an open d shell can be several times too narrow."]}, "run_times": {"this_calculation": ["HSE06 single point (36 atoms, 54 k-points, spin-polarised): 2.9 min on 16 vCPUs (AMD EPYC).", "PBEsol+U DFPT permittivity and Born charges with their ground state (36 atoms, 90 k-points, further k-points of its own for the field's response, spin-polarised): 3.1 min on 16 vCPUs (AMD EPYC).", "pydefect, image-charge correction: 2 s on 4 vCPUs (AMD EPYC).", "HSE06 ΔSCF core-level binding energy from a ground state and a core-hole run, with its SCF unconverged (72 atoms, 3×3×3 k-mesh, spin-polarised): 15 min on 32 vCPUs (Intel Xeon).", "Together these used 9.7 vCPU-hours."]}}